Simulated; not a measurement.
{"formula": "NaCuCo2F8", "space_group": "Cmmm", "property": "plasma frequency and Fermi velocity", "method": {"name": "r²SCAN+U (U = 2.3 eV on Co)", "program": "The DFT code and BoltzTraP2 26.3.1", "known_error": "In our tests on 28 metals, its plasma frequencies missed the measured ones by 13% in the median and were mostly too high, most of all in the magnets Fe and FeSn, at 1.7 and 2.6 times the measured."}, "notes": ["BoltzTraP2 interpolated the bands from 616 irreducible k-points. The sums over the Fermi surface are at 300 K, without spin–orbit coupling. The plasma frequency is Drude's, unscreened. All electrons are taken to have one mean free path λ, which isn't calculated. Correlations that make electrons heavier are left out.", "These figures depend on the U, and this method can leave a real Mott insulator metallic.", "These are the figures of the magnetic order that is given, and can change much with that order.", "The remaining notes are on the crystal's structure and ground state.", "r²SCAN+U can choose the wrong magnetic order, or give one to a crystal that really has none."], "caution": "The crystal's structure or ground state is in some doubt; see the notes after the results.", "values": {"plasma_frequency_eV": 0.94, "rms_fermi_velocity_1e5_m_per_s": 0.79, "resistivity_times_mean_free_path_1e-16_ohm_m2": 59.6, "lowest_plasma_frequency_eV": 0.35, "highest_plasma_frequency_eV": 1.36, "resistivity_times_mean_free_path_along_best_axis_1e-16_ohm_m2": 37.5, "resistivity_times_mean_free_path_along_worst_axis_1e-16_ohm_m2": 156, "spin_polarisation_of_current_percent": 73}, "structure": {"cell": {"a": 6.577, "b": 6.754, "c": 6.312}, "sites": [["Na", "2a", 0, 0, 0], ["Cu", "2d", 0, 0, 0.5], ["Co", "4l", 0, 0.5, 0.2519], ["F", "4i", 0, 0.3205, 0], ["F", "4j", 0, 0.3011, 0.5], ["F", "8o", 0.2008, 0, 0.2819]], "relaxed_in": "r²SCAN+U (U = 2.3 eV on Co)", "starting_structure": "a calculated one from the Alexandria database"}, "ground_state": {"method": "r²SCAN+U", "program": "dft", "energy_above_hull_meV_per_atom": 30, "magnetic_order": "ferrimagnetic"}, "notes_on_the_results": {"notes": ["The plasma frequency is 1.36 eV along b, 0.83 along a and 0.35 along c, with a root mean square of 0.94.", "The resistivity times λ is 37.5 × 10⁻¹⁶ Ω m² along b, 58.1 along a and 156 along c, with a harmonic mean of 59.6.", "The mean plasma frequency is 0.88 eV for the majority spin and 0.35 eV for the minority spin, which add in squares. In these sums the two spins have 0.14 and 0.50 states per eV and atom, with root-mean-square velocities of 1.59 and 0.33 × 10⁵ m/s. With one relaxation time, the current's spin polarisation is 73%, in favour of the majority spin.", "The remaining notes are on the crystal's structure and ground state.", "The ground state's Fermi level lies about 0.3 eV below a gap of about 0.4 eV, with 1 hole between them for every 12 atoms.", "The crystal comes out as a metal with its U, which suits insulators: a U favours moments, and an order of charges or orbitals that would open a gap can be missed."]}, "run_times": {"this_property": ["r²SCAN+U single point with band energies, 6 runs (12 atoms, 640 k-points, spin-polarised): from 13 s (bands at 308 k-points) to 68 s (bands at 320 k-points) on 16 vCPUs, summing to 3.6 min.", "BoltzTraP2, band interpolation and Boltzmann transport, 3 runs (12 atoms, 3 bands): from 2 s (93 irreducible k-points) to 4 s (616 irreducible k-points) on 4 vCPUs (AMD EPYC), summing to 10 s.", "Together these used 59 vCPU-minutes."]}}